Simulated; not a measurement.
{"formula": "LaNiNpO6", "space_group": "P-31c", "property": "magnetic ground state among collinear orders", "method": {"name": "r²SCAN+U (U = 2.4 eV on Ni)", "program": "dft", "known_error": "On oxides and halides with a U in our tests, it told rightly whether a magnet has a net moment or is an antiferromagnet in 158 of 184, missed measured ordered moments by 0.3 μB on average, and gave an order to 10 of 11 that really have none."}, "notes": ["The moments are spins alone, and a site's is that within a sphere whose radius is about 0.4 of its atom's shortest bond.", "The values with spin–orbit coupling rest on a further run, with no atom moved and the spins started along c. All the others leave it out.", "In our tests on oxides of divalent Mn or Ni, the gap in r²SCAN with a U was mostly too narrow, by up to 1.8 eV.", "With spin–orbit coupling a gap in r²SCAN+U is usually too narrow, so it needn't be nearer the real one than the gap without."], "caution": "Some of these results are doubtful; see the notes after them.", "structure": {"cell": {"a": 5.295, "c": 10.605}, "sites": [["La", "2b", 0, 0, 0], ["Ni", "2c", "1/3", "2/3", 0.25], ["Np", "2d", "2/3", "1/3", 0.25], ["O", "12i", 0.0077, 0.3643, 0.6432]], "relaxed_in": "r²SCAN+U (U = 2.4 eV on Ni)", "starting_structure": "a calculated one from the Alexandria database"}, "values": {"magnetic_order": "antiferromagnetic", "kind_of_order_is_decided_in_this_method": false, "net_moment_μB_per_formula_unit": 0.0, "site_moments_μB": {"Ni": [1.66, -1.66], "O": [0.04, -0.04]}, "with_spin_orbit": {"sizes_of_spin_moments_μB": {"Ni": 1.66}}, "without_it_on_the_same_k_points": {"sizes_of_spin_moments_μB": {"Ni": 1.66}}, "list_of_orders": [{"order": "the ground state's order (spins opposed in none of the Ni–Ni pairs at 5.30 Å and all at 6.12 Å)", "energy_meV_per_magnetic_atom": -0.2}, {"order": "spins opposed in none of the Ni–Ni pairs at 5.30 Å and half at 6.12 Å", "energy_meV_per_magnetic_atom": -0.1}, {"order": "parallel spins", "energy_meV_per_magnetic_atom": 0}, {"order": "spins opposed in 2/3 of the Ni–Ni pairs at 5.30 Å and 2/3 at 6.12 Å", "energy_meV_per_magnetic_atom": 0.3}]}, "ground_state": {"method": "r²SCAN+U", "program": "dft", "energy_above_hull_meV_per_atom": 31}, "notes_on_the_results": {"notes": ["By their coarse meshes of k-points, the list's energies can be several meV off.", "The lowest orders that were compared lie within 1 meV per magnetic atom of each other, so in this method the crystal would order only below about 10 K, if at all, unless other pairs of spins couple more strongly.", "The magnetic order is undecided, since the lowest states are too close to rank with confidence. One of them has a net moment of 2.0 μB per formula unit, and the values are for another. Spins are parallel out to 5.30 Å, and opposed in all of the Ni–Ni pairs at 6.12 Å and in all at 8.09 Å. The spins form alternating (001) layers, 5.3 Å apart.", "This is the lowest state found from seven collinear starts. The list's distances and energies, per Ni, are from rougher runs with fewer k-points, on the structure relaxed from parallel spins. With the full k-points, and relaxed only where that promised a gain, this state lies 0.2 meV per Ni below parallel spins. Relaxing this order promised next to no gain, so its structure is the one to which the parallel start relaxed. In the rougher runs, an opposed order at +0.4 meV per Ni has a gap in r²SCAN+U that is 0.08 eV wider than parallel spins'. The list leaves out further states, from +0.3 up."]}}